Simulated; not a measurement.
{"formula": "CsS2IO8", "space_group": "C2/m", "property": "effective masses", "method": {"name": "r²SCAN without spin–orbit coupling or phonons, as the bare bands' conductivity masses, averaged over each edge's carriers at 300 K", "program": "The DFT code and BoltzTraP2 26.3.1", "known_error": "We have no test on bands as narrow as its holes', whose masses depend strongly on the functional, and whose real carriers often hop as small polarons, while in our tests the electrons' masses of 12 semiconductors were 8% off HSE06's."}, "notes": ["A carrier's mass is the harmonic mean over directions.", "The distance to the next band is the least at one k-point, among the states within 0.1 eV of the edge.", "Spin–orbit coupling on its heavy atoms can change the masses markedly.", "Values are capped at 50 mₑ. A heavier mass is only rough, and the interpolation's noise can make it far too light.", "Coordinates of k are in the reciprocal axes of the conventional cell.", "The remaining notes are on the crystal's structure and ground state.", "The gap in r²SCAN is typically 20 to 30% too narrow, by our tests."], "values": {"electron_mass_mₑ": 0.93, "electron_masses_by_direction_mₑ": {"along b": 0.33, "at 9° from the normal to the ab plane": 4.7, "at 9° from a": 25}, "electron_density_of_states_mass_mₑ": 2.4, "effective_density_of_conduction_states_at_300_K_per_cm3": 9.6e+19, "conduction_bottom_at": "zone-boundary point k = (0, 0, 0.5)", "distance_to_the_next_conduction_band_eV": 0.65, "hole_mass_mₑ": 7.5, "hole_masses_by_direction_mₑ": {"along b": 2.9, "at 3° from the normal to the ab plane": 25, "at 3° from a": "over 50"}, "hole_density_of_states_mass_mₑ": 12, "effective_density_of_valence_states_at_300_K_per_cm3": 1e+21, "valence_top_at": "near k = (0, 0.56, 0)", "distance_to_the_next_valence_band_eV": 0.27}, "structure": {"cell": {"a": 10.253, "b": 5.247, "c": 9.277, "beta": 114.6}, "sites": [["Cs", "2a", 0, 0, 0], ["S", "4i", 0.405, 0, 0.261], ["I", "2c", 0, 0, 0.5], ["O", "4i", 0.2916, 0, 0.3137], ["O", "4i", 0.3647, 0, 0.0921], ["O", "8j", 0.0064, 0.2709, 0.33]], "relaxed_in": "r²SCAN", "starting_structure": "a calculated one from the Alexandria database"}, "ground_state": {"method": "r²SCAN", "program": "dft", "energy_above_hull_meV_per_atom": 0, "magnetic_order": "none"}, "notes_on_the_results": {"notes": ["Holes, whose edge lies at a point near k = (0, 0.56, 0): 2.90 mₑ along b, 24.7 at 3° from the normal to the ab plane and 74 at 3° from a, with a harmonic mean of 7.53. Their density-of-states mass, with all bands and valleys, is 11.9 mₑ. At the edge's own wavevector, the next band lies 0.52 eV lower. Among the states within 0.1 eV of the edge, that vertical distance falls to about 0.27 eV."]}, "run_times": {"this_property": ["r²SCAN single point with band energies, 5 runs (12 atoms, 60 k-points): from 6 s (bands at 69 k-points) to 16 s (bands at 320 k-points) on 16 vCPUs (AMD EPYC), summing to 61 s.", "r²SCAN single point with band energies, 2 runs (12 atoms, 60 k-points): 7 s (bands at 1 k-point) and 10 s (bands at 21 k-points) on 4 vCPUs (AMD EPYC).", "BoltzTraP2, band interpolation and Boltzmann transport (12 atoms, 3 bands, 593 irreducible k-points): 26 s on 4 vCPUs (Intel Xeon).", "Together these used 19 vCPU-minutes."]}}